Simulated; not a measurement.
{"formula": "Hf2ZrNi4Bi2Sb2", "space_group": "I-42m", "property": "Bader charges", "method": {"name": "r²SCAN, with Bader's analysis of the density", "program": "our DFT code", "known_error": "In our tests on over 100 crystals, our DFT code's and VASP's mean charges of an element differed by 0.01 e in the median, and by about 0.3 e at most, in perchlorates, where our DFT code's match a calculation with all the electrons."}, "notes": ["A Bader charge is not an oxidation state: in a salt it's usually smaller, and in an alloy it also counts how the atoms share the space.", "Our own script averages the atoms' charges, and gives any maximum of the density on a bond between two like atoms of a non-metal or metalloid to those atoms.", "The values leave out spin–orbit coupling."], "caution": "The crystal's structure or ground state is in some doubt; see the notes after the results.", "values": {"mean_charges_e": {"Hf": 1.58, "Zr": 1.56, "Ni": -0.75, "Bi": -0.35, "Sb": -0.51}, "mean_basin_volumes_Å3": {"Hf": 15.0, "Zr": 14.8, "Ni": 16.6, "Bi": 28.0, "Sb": 29.2}}, "structure": {"cell": {"a": 6.141, "c": 11.959}, "sites": [["Hf", "4d", 0, 0.5, 0.25], ["Zr", "2a", 0, 0, 0], ["Ni", "8i", 0.2365, 0.2365, 0.1266], ["Bi", "4e", 0, 0, 0.2692], ["Sb", "4c", 0, 0.5, 0]], "relaxed_in": "r²SCAN", "starting_structure": "a calculated one from the Open Quantum Materials Database"}, "ground_state": {"method": "r²SCAN", "program": "our DFT code", "energy_above_hull_meV_per_atom": 17, "magnetic_order": "none"}, "notes_on_the_results": {"notes": ["The remaining notes are on the crystal's structure and ground state.", "Without spin–orbit coupling, a narrow gap in r²SCAN of a compound of Sb, Te, Hg or Tl can be too wide as well as too narrow."]}, "run_times": {"this_property": ["Our DFT code, r²SCAN single point with Bader charges (11 atoms, 200 k-points): 47 s on 4 vCPUs (AMD EPYC)."]}}